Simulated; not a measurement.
{"formula": "TiGaSb", "space_group": "P4/nmm", "property": "orbital make-up of the electronic states", "method": {"name": "r²SCAN, with Löwdin's projections of the states", "program": "our DFT code", "known_error": "In our tests on 61 crystals, our DFT code and VASP agreed within 0.05 eV on a centre and 1 point on a share nine times in ten, but another choice of orbitals often changes a share by 10 to 60% of itself, and typically moves a centre by 0.1 eV, or by 0.3 for an early metal's d and 0.7 for a metal's p."}, "notes": ["Our DFT code projects the states on free atoms' orbitals, made orthogonal by Löwdin's method, and our own script averages over energy, so counts and shares are approximate.", "A shell's centre is the mean energy of the middle 80% of its filled states, over all its element's atoms, and its marks are the means around their 10% and 90% points. Its count includes its share of the bonds, so a formally empty shell has one too.", "Energies are from the Fermi level, and states are counted down to −17 eV. A shell may have gaps between its marks, so its centre is a mean and needn't be a level. Weight in a distant band can pull a mark far out, and the centre too.", "Densities of states are of both spins, and are converged to about 5%, except beside narrow peaks and in dips. Those at the Fermi level are averaged over about 0.1 eV, so beside a steep edge they take in its tail.", "The rest of the states lies in shells that aren't named, such as most elements' outer s, or in no orbital, as between the atoms. Most metals' empty p shells aren't projected on, so their neighbours' counts and shares take in part of that weight.", "These states are calculated without spin–orbit coupling, which would split Sb 5p."], "caution": "The crystal's structure or ground state is in some doubt; see the notes after the results.", "structure": {"origin_choice": 2, "cell": {"a": 3.773, "c": 8.12}, "sites": [["Ti", "2c", 0.25, 0.25, 0.2627], ["Ga", "2a", 0.75, 0.25, 0], ["Sb", "2c", 0.25, 0.25, 0.6366]], "relaxed_in": "r²SCAN", "starting_structure": "a calculated one from the Alexandria database"}, "values": {"filled_shells": {"Ti 3d": {"electrons_per_atom": 3.0, "centre_eV": -1.52, "lower_mark_eV": -5.1, "upper_mark_eV": -0.2}, "Ga 4s": {"electrons_per_atom": 1.1, "centre_eV": -6.09, "lower_mark_eV": -9.4, "upper_mark_eV": -2.3}, "Ga 4p": {"electrons_per_atom": 2.2, "centre_eV": -3.27, "lower_mark_eV": null, "upper_mark_eV": -0.5}, "Sb 5s": {"electrons_per_atom": 1.6, "centre_eV": -9.32, "lower_mark_eV": -11.1, "upper_mark_eV": -5.2}, "Sb 5p": {"electrons_per_atom": 3.5, "centre_eV": -2.87, "lower_mark_eV": -5.8, "upper_mark_eV": -1.0}}, "states_at_the_fermi_level_per_eV_per_atom": 0.71, "mean_states_per_eV_per_atom_in_ranges_from_the_fermi_level": {"−1.5 to 0 eV": 0.73, "−0.3 to 0 eV": 0.78, "0 to 0.3 eV": 0.73, "0 to 1.5 eV": 0.54}, "shares_at_the_fermi_level_percent": {"Ti 3d": 65, "Ga 4p": 19, "Sb 5p": 11, "Ga 4s": 1, "Sb 5s": 1, "the rest": 3}, "states_at_the_fermi_level_per_eV_per_atom_of_its_element": {"Ti 3d": 1.39, "Ga 4s": 0.03, "Ga 4p": 0.4, "Sb 5s": 0.011, "Sb 5p": 0.23}}, "ground_state": {"method": "r²SCAN", "program": "our DFT code", "energy_above_hull_meV_per_atom": 127, "magnetic_order": "ferromagnetic", "kind_of_order_is_decided_in_this_method": false}, "notes_on_the_results": {"notes": ["Part of Ga 4p lies far down, among the s bands, which pull its lower mark down to −8.6 eV, so that isn't given as a value.", "Within 1.5 eV of the Fermi level the density of states, per eV and atom and averaged over about 0.1 eV, is highest (0.94) at the lower end of that range. Within 1.5 eV of the Fermi level it is lowest (0.36) at +1.35 eV.", "The remaining notes are on the crystal's structure and ground state.", "The magnetic order is undecided, since the lowest states are too close to rank with confidence. DFT often gives a metal weak moments that the real one lacks, so this one's may not be real."]}, "run_times": {"this_property": ["Our DFT code, r²SCAN single point with density of states, 3 runs (6 atoms, 2,312-point k-mesh for the density of states, spin-polarised): from 40 s (500 k-points) to 68 s (1,372 k-points) on 16 vCPUs (Intel Xeon), summing to 2.5 min."]}}